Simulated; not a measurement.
{"formula": "C20H14S2", "space_group": "P-1", "property": "refractive index and optical absorption", "method": {"name": "r²SCAN+rVV10 by independent particles, moved to HSE06's gap, without excitons, local fields, phonons or spin–orbit coupling", "program": "dft", "known_error": "In our tests on three crystals of molecules or rare-gas atoms the refractive index was 6 to 9% too high, partly because their relaxed cells are denser than the measured ones."}, "notes": ["Local fields, which are strong in a molecule or a molecular ion, would lower the index most along its bonds, and can halve the birefringence.", "The onsets rest on HSE06's gap, which is too narrow in such crystals, and leave out excitons, which lower a real edge and so take back much of that error, or reverse it. In our two tests, that gap lay 0.3 and 0.4 eV above the measured edge of absorption.", "Coordinates of k are in the reciprocal axes of the conventional cell.", "The remaining notes are on the crystal's structure and ground state.", "In a crystal of molecules, the gap in r²SCAN+rVV10 was typically 35 to 45% narrower than by G₀W₀ in our tests."], "structure": {"cell": {"a": 8.901, "b": 8.996, "c": 11.567, "alpha": 92.87, "beta": 110.2, "gamma": 117.27}, "sites": [["C", "2i", 0.0055, 0.0153, 0.2786], ["C", "2i", 0.0529, 0.2115, 0.612], ["C", "2i", 0.0643, 0.9138, 0.3451], ["C", "2i", 0.0995, 0.3849, 0.0871], ["C", "2i", 0.1093, 0.3588, 0.9716], ["C", "2i", 0.1697, 0.009, 0.746], ["C", "2i", 0.2269, 0.2346, 0.6355], ["C", "2i", 0.2345, 0.5394, 0.1793], ["C", "2i", 0.2421, 0.5806, 0.3055], ["C", "2i", 0.2536, 0.4857, 0.9483], ["C", "2i", 0.2875, 0.1339, 0.703], ["C", "2i", 0.3255, 0.1101, 0.1064], ["C", "2i", 0.3515, 0.9703, 0.1241], ["C", "2i", 0.378, 0.6666, 0.1558], ["C", "2i", 0.3885, 0.6394, 0.0402], ["C", "2i", 0.3909, 0.8575, 0.6752], ["C", "2i", 0.4143, 0.7172, 0.6937], ["C", "2i", 0.4428, 0.267, 0.1973], ["C", "2i", 0.4848, 0.1699, 0.7385], ["C", "2i", 0.4921, 0.9843, 0.234], ["H", "2i", -0.0091, 0.2891, 0.1095], ["H", "2i", 0.0097, 0.2926, 0.5607], ["H", "2i", 0.0059, 0.2399, 0.8987], ["H", "2i", 0.0971, 0.1152, 0.2468], ["H", "2i", 0.2007, 0.9325, 0.3637], ["H", "2i", 0.2131, 0.9278, 0.797], ["H", "2i", 0.2144, 0.0966, 0.0206], ["H", "2i", 0.2601, 0.4639, 0.8575], ["H", "2i", 0.2619, 0.8495, 0.052], ["H", "2i", 0.3155, 0.3304, 0.5995], ["H", "2i", 0.2804, 0.8442, 0.589], ["H", "2i", 0.3205, 0.5961, 0.6214], ["H", "2i", 0.4243, 0.3766, 0.1828], ["H", "2i", 0.5001, 0.7372, 0.0216], ["S", "2i", 0.0874, 0.4624, 0.3583], ["S", "2i", 0.4412, 0.7764, 0.3942]], "relaxed_in": "r²SCAN+rVV10", "starting_structure": "a measured one from the Crystallography Open Database"}, "values": {"refractive_index_at_long_wavelengths": 1.91, "electronic_permittivity": 3.64, "refractive_index_at_589_nm": 1.99, "refractive_index_at_589_nm_by_polarisation": {"at 31° from b": 1.84, "at 33° from c": 1.96, "at 55° from a": 2.16}, "birefringence_at_long_wavelengths": 0.246, "birefringence_at_589_nm": 0.32, "abbe_number": 13, "onset_of_direct_absorption_at_1_per_μm_eV": 3.12, "onset_above_band_gap_eV": 0.08, "onset_of_direct_absorption_at_10_per_μm_eV": 3.49, "direct_absorption_at_589_nm_per_μm": 0, "efficiency_of_an_ideal_solar_cell_0.5_μm_thick_by_direct_absorption_percent": 2.8}, "ground_state": {"method": "r²SCAN+rVV10", "program": "dft", "energy_above_hull_meV_per_atom": 172, "magnetic_order": "none"}, "notes_on_the_results": {"notes": ["Every transition is moved up by 0.83 eV, which makes the least direct gap 3.05 eV, as in HSE06. That is also its band gap, to within 0.02 eV.", "The transition across r²SCAN+rVV10's least direct gap, at the zone-boundary point k = (−0.5, 0.5, 0.5), is weak: its Kane energy 2|p|²/m is 0.03 eV, as a mean over polarisations. The first transition at that point whose mean Kane energy is 1 eV or more lies 1.89 eV higher.", "Some polarisation reaches 1 per μm at 3.05 eV, and each has done so by 3.70 eV. But they don't all reach it at once until 4.10 eV.", "Up to 10 eV, the mean ε₂, smoothed by 0.1 eV, has peaks of 2.8 at 3.6 eV, 2.4 at 4.3 eV, 5.8 at 6.1 eV and 1.7 at 7.3 eV.", "Sunlight (AM1.5G) offers 1.7 mA/cm² above the band gap of 3.04 eV, of which a film 500 nm thick on a mirror, with no reflection at its front, absorbs 1.1. With only the radiative loss of a perfect absorber with that gap, a film's efficiency would be 2.8%."]}, "run_times": {"this_property": ["HSE06 single point with band energies (72 atoms, 12 k-points, bands at 7 k-points): 23 s on 32 vCPUs (AMD EPYC).", "r²SCAN+rVV10 single point with independent-particle optics (72 atoms, 36 k-points, 284 bands, k·p interpolation between the k-points): 94 s on 16 vCPUs (Intel Xeon).", "r²SCAN+rVV10 single point with independent-particle optics (72 atoms, 36 k-points, 1 k-point for the optics, 94 empty bands): 58 s on 16 vCPUs (Intel Xeon).", "Together these used 53 vCPU-minutes."]}}